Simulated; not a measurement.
{"material": "amorphous Al₅₄Y₂₄Si₂₂ oxide", "nominal_atomic_percent": {"Al": 20.69, "O": 61.69, "Si": 8.43, "Y": 9.2}, "how_its_cells_were_made": "The learned potential PET-MAD-S 1.6 cooled 6 melts of about 100 atoms (starting temperature 4000 to 4400 K) at 88 to 96 K/ps, with its pressure corrected to DFT's, to 45% of their starting temperature, and then to 300 K in a few ps. VASP, in r²SCAN+rVV10 without spin, then relaxed each glass's atoms and volume at 0 K. Springs kept the hot anions from pairing. So fast a quench leaves more disorder than a real glass has, and the composition may really crystallise or unmix.", "cells": 6, "density": {"method": "The volume that VASP's r²SCAN+rVV10 gave after the learned potential's quench.", "known_error": "It was 4% from the measured density (root mean square) in 45 oxide glasses and dense films.", "g_per_cm3": 3.46}, "thermal_conductivity": {"method": "Calculated by the harmonic theory of Allen and Feldman, in r²SCAN+rVV10 without spin, by our plane-wave PAW DFT code. That relaxed each cell's atoms again at its volume, to 0.003 eV/Å, and found its force constants by perturbation theory, at 500 eV and Γ. They were interpolated to 4×4×4 wavevectors, with the long-ranged forces of the Born charges. A mode's diffusivity sums its couplings to the others by the heat flux, and we gave that sum's delta function a Gaussian's standard deviation of 1.4 meV, which is four spacings of the lower half of the modes. The modes have Bose–Einstein statistics, and the structure is frozen at every temperature. Anharmonicity, the long free paths of sound waves, any electrons' heat and a film's interfaces are left out.", "known_error": "It usually reads low, and it failed its check on films. For about 55 bulk oxide glasses at room temperature, it gave a median 0.8 of the measured value, and 0.65 to 1.1 for eight in ten. About a quarter of those were measured as diffusivities, which we multiplied by our own heat capacities. For 19 oxide and nitride films the median was 0.8 too, but that range was 0.5 to 1.6, and it predicted the changes between one laboratory's films no better than assuming none. In–Zn and In–Ga–Zn oxides read 0.45 to 0.75, and no oxide of Hf or Zr could be checked. Other temperatures are nearly unchecked, and the cold values can be much lower still, as Si₃N₄'s was at 100 K.", "numerical_tests": "In tests on three to fourteen oxide cells each, other k-points, a higher cutoff or HSE06 moved the value at 300 K by under 2%. Twice the atoms moved Al₂O₃'s by 2%, and SiO₂'s by −1 ± 8%. VASP's force constants, with our own sum, agreed within 3% in two cells.", "at_300_k_w_per_m_k": 0.98, "its_standard_error_over_the_cells": 0.01, "by_cell_at_300_k_w_per_m_k": {"1": 0.953, "2": 1.01, "3": 0.986, "4": 0.945, "5": 1.02, "6": 0.966}, "thermal_diffusivity_at_300_k_mm2_per_s": 0.444, "by_temperature_w_per_m_k": {"100 K": 0.442, "150 K": 0.644, "200 K": 0.792, "250 K": 0.9, "300 K": 0.98, "400 K": 1.08, "500 K": 1.14, "600 K": 1.18}}, "minimum_thermal_conductivity": {"method": "Cahill and Pohl's formula, for comparison, with the speeds of sound from Voigt's averages of VASP's r²SCAN+rVV10 elastic constants. For those a learned potential proposed how the ions follow a strain.", "known_error": "For about 75 oxides and nitrides, the value at 300 K was a median 1.0 times the measured one, and 0.7 to 1.6 for eight in ten. Such cells' Young's moduli average about a fifth under the measured ones, so the speeds are probably a tenth low.", "longitudinal_and_transverse_speeds_km_per_s": [6.56, 3.58], "at_300_k_w_per_m_k": 1.2, "at_high_temperature_w_per_m_k": 1.4}, "thermodynamics": {"method": "Our harmonic sums over the same r²SCAN+rVV10 modes of our DFT code, at constant volume.", "known_error": "They weren't checked against measurements. They leave out anharmonicity, expansion, the glass transition and the configurational entropy.", "heat_capacity_j_per_g_k": {"100 K": 0.219, "150 K": 0.356, "200 K": 0.471, "250 K": 0.564, "300 K": 0.637, "400 K": 0.74, "500 K": 0.804, "600 K": 0.845}, "vibrational_entropy_at_300_k_j_per_k_and_mole_of_atoms": 15.3, "zero_point_energy_mev_per_atom": 87.4}, "vibrations": {"method": "Our sums over the same harmonic r²SCAN+rVV10 modes and Allen–Feldman diffusivities of our DFT code, with the cells pooled. A participation ratio is 1 where all atoms share a mode's energy equally.", "known_error": "They weren't checked against measurements. In four cells of various glasses, VASP's wavenumbers agreed within about 5 cm⁻¹ (root mean square). So small a cell describes the lowest band poorly, and overstates a localised mode's participation ratio.", "columns": ["per cent of the modes", "their mean diffusivity in mm²/s", "per cent of the conductivity at 300 K", "their mean participation ratio at Γ", "per cent of the infrared intensity at Γ, by the Born charges of every cell"], "by_wavenumber_per_cm": {"0 to 100": [4.7, 0.871, 13.7, 0.24, 0.6], "100 to 200": [13.9, 0.581, 26.3, 0.35, 3.2], "200 to 300": [14.5, 0.467, 20.4, 0.46, 6.2], "300 to 400": [13.9, 0.407, 15.4, 0.47, 8.3], "400 to 500": [12.3, 0.368, 10.6, 0.42, 13.2], "500 to 600": [9.7, 0.309, 5.9, 0.37, 12.4], "600 to 700": [8.6, 0.271, 3.8, 0.31, 12.1], "700 to 800": [6.6, 0.207, 1.8, 0.21, 11.1], "800 to 900": [6.4, 0.175, 1.1, 0.15, 14.3], "900 to 1000": [5.7, 0.17, 0.7, 0.12, 9.9], "1000 to 1100": [2.7, 0.161, 0.3, 0.07, 6.2], "1100 to 1200": [1.0, 0.095, 0.0, 0.03, 2.3]}}, "dielectric_response": {"method": "Perturbation theory in r²SCAN+rVV10 by our DFT code, on a shifted 2×2×2 mesh, with the ions' part from the harmonic modes at Γ. One soft mode can dominate that part in a cell, so these are medians over every cell.", "known_error": "These weren't themselves checked against measurements. In 356 oxide cells both constants were a median 2% above those of a method in VASP, whose static constant erred by about 25% against measured oxides. That one was 1.6 to 1.8 times too high for five of nine films with much La or Zr, and only 0.4 to 0.6 of the four highest measured constants, those of Nb₂O₅, SrTa₂O₆, LaLuO₃ and a bismuth borate.", "electronic_dielectric_constant": 2.85, "static_dielectric_constant": 9.31, "mean_born_charges_e": {"Al": 2.73, "O": -1.88, "Si": 3.16, "Y": 3.61}}, "run_times": ["r²SCAN+rVV10 relaxation, perturbation theory with a field and Allen–Feldman sums in our DFT code, 6 runs (99 to 102 atoms): 382 to 440 s each on 16 vCPUs (AMD EPYC)."]}